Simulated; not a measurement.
{"formula": "SrAg8In3", "space_group": "R3m", "property": "plasma frequency and Fermi velocity", "method": {"name": "r²SCAN", "program": "The DFT code and BoltzTraP2 26.3.1", "known_error": "In our tests on 28 metals, its plasma frequencies missed the measured ones by 13% in the median and were mostly too high, most of all in the magnets Fe and FeSn, at 1.7 and 2.6 times the measured."}, "notes": ["BoltzTraP2 interpolated the bands from 1794 irreducible k-points. The sums over the Fermi surface are at 300 K, without spin–orbit coupling. The plasma frequency is Drude's, unscreened. All electrons are taken to have one mean free path λ, which isn't calculated. Correlations that make electrons heavier are left out."], "structure": {"cell": {"a": 5.565, "c": 27.958}, "sites": [["Sr", "3a", 0, 0, 0], ["Ag", "3a", 0, 0, 0.1872], ["Ag", "3a", 0, 0, 0.6873], ["Ag", "9b", 0.1657, 0.8343, 0.7721], ["Ag", "9b", 0.1676, 0.8324, 0.2684], ["In", "3a", 0, 0, 0.385], ["In", "3a", 0, 0, 0.501], ["In", "3a", 0, 0, 0.8719]], "relaxed_in": "r²SCAN", "starting_structure": "a calculated one from the Alexandria database"}, "values": {"plasma_frequency_eV": 4.79, "rms_fermi_velocity_1e5_m_per_s": 6.08, "resistivity_times_mean_free_path_1e-16_ohm_m2": 14.8, "lowest_plasma_frequency_eV": 4.29, "highest_plasma_frequency_eV": 5.02, "resistivity_times_mean_free_path_along_best_axis_1e-16_ohm_m2": 13.5, "resistivity_times_mean_free_path_along_worst_axis_1e-16_ohm_m2": 18.4}, "ground_state": {"method": "r²SCAN", "program": "dft", "energy_above_hull_meV_per_atom": 90, "magnetic_order": "none"}, "notes_on_the_results": {"notes": ["The plasma frequency is 5.02 eV in the ab plane and 4.29 along c, with a root mean square of 4.79. On their own k-mesh, these sums have 0.49 states per eV and atom at the Fermi level.", "The resistivity times λ is 13.5 × 10⁻¹⁶ Ω m² in the ab plane and 18.4 along c, with a harmonic mean of 14.8."]}, "run_times": {"this_property": ["r²SCAN single point with band energies (12 atoms, 196 k-points, bands at 42 k-points): 62 s on 4 vCPUs (Intel Xeon).", "r²SCAN single point with band energies, 9 runs (12 atoms, 196 k-points): from 30 s (bands at 98 k-points) to 2.1 min (bands at 897 k-points) on 16 vCPUs (Intel Xeon), summing to 12 min.", "BoltzTraP2, band interpolation and Boltzmann transport, 5 runs (12 atoms, 4 bands): from 5 s (42 irreducible k-points) to 21 s (1,794 irreducible k-points) on 4 vCPUs (AMD EPYC), summing to 59 s.", "Together these used 3.4 vCPU-hours."]}}